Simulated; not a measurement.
{"formula": "InTeS", "space_group": "P2_1/c", "property": "refractive index and optical absorption", "method": {"name": "r²SCAN+rVV10 by independent particles, moved to HSE06's gap, without excitons, local fields, phonons or spin–orbit coupling", "program": "dft", "known_error": "In our tests on 54 crystals with direct gaps over 1.2 eV, it missed the refractive index measured below the gap by 3% on average, while Abbe numbers were about a quarter too high, and absorption near the edge was often only half the measured."}, "notes": ["Local fields, which are strong in a molecule or a molecular ion, would lower the index most along its bonds, and can halve the birefringence. If p, d or f levels of Te form a band edge, spin–orbit coupling mixes them, which can brighten a weak or forbidden transition, though not one that parity forbids, and can shrink the spread between polarisations.", "Coordinates of k are in the reciprocal axes of the conventional cell."], "caution": "The crystal's structure or ground state is in some doubt; see the notes after the results.", "values": {"refractive_index_at_long_wavelengths": 3.27, "electronic_permittivity": 10.7, "refractive_index_at_589_nm": 4.51, "refractive_index_at_589_nm_by_polarisation": {"along a": 3.5, "along c": 4.51, "along b": 5.33}, "birefringence_at_long_wavelengths": 0.458, "birefringence_at_589_nm": 1.834, "abbe_number": null, "onset_of_direct_absorption_at_1_per_μm_eV": 1.09, "onset_above_band_gap_eV": 0.61, "onset_of_direct_absorption_at_10_per_μm_eV": 2.03, "direct_absorption_at_589_nm_per_μm": 14, "efficiency_of_an_ideal_solar_cell_0.5_μm_thick_by_direct_absorption_percent": 7.7}, "structure": {"cell": {"a": 7.084, "b": 5.665, "c": 8.256, "beta": 90.53}, "sites": [["In", "4e", 0.1486, 0.1935, 0.3741], ["Te", "4e", 0.4785, 0.684, 0.6165], ["S", "4e", 0.0533, 0.7498, 0.8772]], "relaxed_in": "r²SCAN+rVV10", "starting_structure": "a calculated one from the Alexandria database"}, "ground_state": {"method": "r²SCAN+rVV10", "program": "dft", "energy_above_hull_meV_per_atom": 58, "magnetic_order": "none"}, "notes_on_the_results": {"notes": ["Every transition is moved up by 0.38 eV, which makes the least direct gap 1.04 eV, as in HSE06. The band gap in HSE06 is 0.49 eV, and without phonons nothing is absorbed between the two.", "The transition across r²SCAN+rVV10's least direct gap, at a point near k = (0.01, 0.17, 0), is weak: its Kane energy 2|p|²/m is 0.04 eV, as a mean over polarisations. The first transition at that point whose mean Kane energy is 1 eV or more lies 1.31 eV higher.", "Some polarisation reaches 1 per μm at 1.05 eV, and at 1.60 eV all of them do, a spread of 0.55 eV. The first polarisation lies at 39° from c and the last at 15° from a, 67° apart.", "Up to 8 eV, the mean ε₂, smoothed, has peaks of 14 at 2.4 eV and 10 at 4.3 eV.", "Light of 589 nm lies above the direct gap, so the index there is the real part of a complex one, which we haven't tested and which can change fast with the wavelength. The mean index doesn't rise from 656 nm to 486, where it is 3.94 and 3.56, so it has no Abbe number.", "Sunlight (AM1.5G) offers 66.8 mA/cm² above the band gap of 0.49 eV, of which a film 500 nm thick on a mirror, with no reflection at its front, absorbs 38.4 by direct transitions. With only the radiative loss of a perfect absorber with that gap, a film's efficiency would be 7.7%. With so indirect a gap a real film also absorbs with a phonon's help, as silicon does, and could be far more efficient.", "The onsets share the error of HSE06's gap. In our tests on 27 semiconductors to which it gave under 1 eV, HSE06 missed the measured gap by 0.2 eV on average.", "The remaining notes are on the crystal's structure and ground state.", "In r²SCAN+rVV10, a gap as narrow as this crystal's is often half the real one, or less."]}, "run_times": {"this_property": ["HSE06 single point with band energies (12 atoms, 54 k-points, bands at 4 k-points): 29 s on 16 vCPUs (AMD EPYC).", "r²SCAN+rVV10 single point with independent-particle optics, 2 runs (12 atoms, 120 k-points): 14 s (1 k-point for the optics, 19 empty bands) and 3.6 min (60 empty bands) on 16 vCPUs (AMD EPYC).", "Together these used 70 vCPU-minutes."]}}